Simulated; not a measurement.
{"formula": "LaUMoO6", "space_group": "P-31c", "property": "band gap", "method": {"name": "HSE06, without phonons or spin–orbit coupling", "program": "dft", "known_error": "In our one test on a magnet of a 4d or 5d metal HSE06's gap was about 2 eV wider than the measured one, and in 44 magnetic insulators of 3d metals it missed by 0.7 eV on average."}, "notes": ["Whether the gap is direct is judged in the zone of the magnetic cell, which is twice as large as the crystal's primitive cell and folds its bands.", "Spin–orbit coupling, which is left out, may narrow this gap, as it does those of UO₃'s forms by 0.4 to 1.0 eV (Wei et al., 2025).", "Without it, HSE06's gaps for four of those are 0.3 to 1.3 eV wider than the measured ones.", "An atomic sphere holds only a third to three quarters of a 4d or 5d ion's spin.", "The remaining notes are on the crystal's structure and ground state.", "The gap in r²SCAN+U may be too narrow, but a U on Mo or W can also open a gap in a crystal that is really a metal.", "r²SCAN+U can choose the wrong magnetic order, or give one to a crystal that really has none."], "caution": "Some of these results are doubtful; see the notes after them.", "structure": {"cell": {"a": 5.539, "c": 10.316}, "sites": [["La", "2b", 0, 0, 0], ["U", "2c", "1/3", "2/3", 0.25], ["Mo", "2d", "2/3", "1/3", 0.25], ["O", "12i", 0.004, 0.3573, 0.1416]], "relaxed_in": "r²SCAN+U (U = 1 eV on uranium and 2.7 eV on Mo)", "starting_structure": "a calculated one from the Alexandria database"}, "values": {"band_gap_eV": 1.65, "gap_type": "direct", "least_direct_gap_eV": 1.65, "band_gap_with_spin_orbit_eV": null, "sizes_of_the_largest_moments_within_atomic_spheres_μB": {"Mo": 1.6}}, "ground_state": {"method": "r²SCAN+U", "program": "dft", "energy_above_hull_meV_per_atom": 116, "band_gap_eV": 1.16, "band_gap_with_spin_orbit_eV": 1.04, "magnetic_order": "antiferromagnetic"}, "notes_on_the_results": {"notes": ["HSE06 can hold up moments and open a false gap in a compound of a 4d or 5d metal that is really a metal, as many ruthenates and molybdates are.", "HSE06 with spin–orbit coupling isn't set up here for magnets. The change that the coupling makes in r²SCAN+U would leave a gap of 1.53 eV, but what it does to this partly filled shell there needn't hold in HSE06.", "The remaining notes are on the crystal's structure and ground state.", "The ground state's band edges weren't searched for again with spin–orbit coupling, so its gap with that may be too wide."]}, "run_times": {"this_property": ["HSE06 single point with band energies (36 atoms, 16 k-points, bands at 4 k-points, spin-polarised): 12 min on 32 vCPUs (Intel Xeon).", "PBEsol+U single point (36 atoms, 4 k-points, spin-polarised): 26 s on 4 vCPUs (Intel Xeon).", "HSE06 single point (36 atoms, 16 k-points, spin-polarised): 8.5 min on 32 vCPUs (Intel Xeon).", "Together these used 11 vCPU-hours."]}}